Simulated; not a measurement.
{"formula": "Rb2PdCl6", "space_group": "Fm-3m", "property": "lattice thermal conductivity", "of": {"temperature_K": 300}, "method": {"name": "the phonons' Boltzmann equation with three-phonon, four-phonon and isotope scattering, and wave-like tunnelling between branches, on forces from r²SCAN+rVV10", "program": "The DFT code, phono3py 4.13 and FourPhonon 1.3, with our own scripts for the force constants", "known_error": "In our test of r²SCAN near 300 K on 7 crystals with such strongly damped phonons, it was typically a factor of 1.4 from the measured value, and mostly too low."}, "notes": ["The crystal is taken as perfectly ordered, and any mixing of its elements on one kind of site, as in a solid solution, would usually lower the conductivity, and greatly if their masses differ widely.", "The conductivity is a mean over directions, for the perfect lattice as it is at 0 K, whether or not that survives to this temperature.", "The force constants were fitted to the forces in 56 randomly displaced supercells, with Born charges found by perturbation theory with r²SCAN.", "The strongest bonds set the cubic forces' share, which says little of a loosely held atom.", "The carriers' medians are weighted by the heat that each mode carries, and that of the free path needn't be the product of the other two. These medians follow whichever modes still carry the heat, so more scattering can raise them.", "Branches are counted from the lowest at each wavevector.", "The phonons' mesh has 1,331 wavevectors, and a listed mode's share of the heat is that of all its equivalent wavevectors together. The modes nearest Γ also stand for the longer waves that the mesh misses, so their shares, and those of the lowest frequencies, depend on the mesh. The four-phonon rates are sampled at random, so the lifetime and share of a mode that is scattered mostly that way can be far off.", "Tunnelling between branches is in the conductivity, and is left out of the shares of the heat and of the medians.", "Wavevectors q are in the reciprocal axes of the conventional cell.", "The remaining notes are on the crystal's structure and ground state.", "In our tests on compounds of Rh, Ir, Pd, Pt or Au with oxygen or a halogen, the gap in r²SCAN+rVV10 was typically 30 to 50% narrower than HSE06's, which may itself be too wide."], "caution": "Some of these results are doubtful; see the notes after them.", "structure": {"cell": {"a": 9.789}, "sites": [["Rb", "8c", 0.25, 0.25, 0.25], ["Pd", "4a", 0, 0, 0], ["Cl", "24e", 0.238, 0, 0]], "relaxed_in": "r²SCAN+rVV10", "starting_structure": "a calculated one from the Materials Project"}, "values": {"conductivity_W_per_m_K": 0.97, "isotopically_pure_conductivity_W_per_m_K": 0.98, "conductivity_in_100_nm_grains_W_per_m_K": 0.85, "frequency_below_which_heat_is_carried_in_100_nm_grains_cm-1": {"50%": 40, "90%": 69}, "percent_of_heat_by_the_lowest_three_branches_in_100_nm_grains": 84, "lattice_thermal_diffusivity_mm2_per_s": 0.65, "isochoric_heat_capacity_MJ_per_m3_K": 1.5, "heat_carriers": {"median_free_path_nm": 12, "median_speed_km_per_s": 1.7, "median_lifetime_ps": 6.3, "percent_of_heat_capacity_that_carries_half_the_heat": 1.9}, "frequency_below_which_heat_is_carried_cm-1": {"50%": 39, "90%": 66}, "percent_of_heat_by_frequency_cm-1": {"0 to 20": 18, "20 to 30": 12, "30 to 40": 22, "40 to 50": 24, "50 to 60": 10, "60 to 70": 5, "70 to 80": 3, "80 to 90": 1, "over 90": 4}, "percent_of_heat_by_branch": {"1": 27, "2": 28, "3": 31, "4": 2, "5": 3, "6": 2, "7 to 27": 8}, "modes_that_carry_the_most_heat": [{"branch": 3, "at": "q = (1/11, 1/11, 1/11)", "equivalent_wavevectors": 8, "frequency_cm-1": 18, "speed_km_per_s": 3.2, "lifetime_ps": 18, "percent_of_heat": 4.2}, {"branch": 3, "at": "q = (3/11, 1/11, 1/11)", "equivalent_wavevectors": 24, "frequency_cm-1": 31, "speed_km_per_s": 2.9, "lifetime_ps": 9.9, "percent_of_heat": 4.1}, {"branch": 3, "at": "q = (2/11, 0, 0)", "equivalent_wavevectors": 6, "frequency_cm-1": 18, "speed_km_per_s": 2.9, "lifetime_ps": 23, "percent_of_heat": 3.1}, {"branch": 3, "at": "q = (5/11, 3/11, 1/11)", "equivalent_wavevectors": 48, "frequency_cm-1": 52, "speed_km_per_s": 2.2, "lifetime_ps": 5.0, "percent_of_heat": 2.2}, {"branch": 3, "at": "q = (5/11, 1/11, 1/11)", "equivalent_wavevectors": 24, "frequency_cm-1": 46, "speed_km_per_s": 2.5, "lifetime_ps": 7.5, "percent_of_heat": 2.0}, {"branch": 3, "at": "q = (2/11, 2/11, 0)", "equivalent_wavevectors": 12, "frequency_cm-1": 27, "speed_km_per_s": 3.0, "lifetime_ps": 8.8, "percent_of_heat": 2.0}, {"branch": 3, "at": "q = (4/11, 2/11, 2/11)", "equivalent_wavevectors": 24, "frequency_cm-1": 46, "speed_km_per_s": 2.7, "lifetime_ps": 6.6, "percent_of_heat": 2.0}, {"branch": 3, "at": "q = (3/11, 3/11, 1/11)", "equivalent_wavevectors": 24, "frequency_cm-1": 41, "speed_km_per_s": 2.7, "lifetime_ps": 6.2, "percent_of_heat": 2.0}], "heat_capacity_weighted_anharmonic_linewidth_percent_of_frequency": 5.3, "cubic_forces_at_classical_thermal_displacements_percent_of_harmonic": 20, "four_phonon_percent_of_heat_carrying_phonons_scattering": 25, "tunnelling_percent_of_conductivity": 12}, "ground_state": {"method": "r²SCAN+rVV10", "program": "dft", "energy_above_hull_meV_per_atom": 0, "magnetic_order": "none"}, "notes_on_the_results": {"notes": ["The conductivity would be 37% higher without four-phonon scattering, and 2% lower in the relaxation-time approximation.", "Our own correction for the longest sound waves, which phono3py's mesh samples poorly, gives 6% of the conductivity.", "The grains' walls are taken to scatter every phonon. The conductivity in grains includes 0.12 W/(m K) of tunnelling, which was calculated again with the walls' scattering added to the modes' widths.", "Tunnelling isn't calculated again for the mean values without four-phonon scattering and with one isotope of each element, but is held at 0.12 W/(m K).", "By the fitted force constants, the lowest optical mode at Γ is 62 cm⁻¹, with 100% of its kinetic energy on Cl; and the lowest mode of the waves that double the cell, at L, is 37 cm⁻¹, moving the atoms mostly across the wavevector, with 45% of its kinetic energy on Cl, 31% on Rb and 24% on Pd. Under 40 cm⁻¹ the fit can be off by tens of cm⁻¹, and can hide a weak instability. A mode can be low because its atoms are heavy, so these shares needn't show which atom is held most loosely.", "At 300 K its phonons are strongly damped. Heat then also shifts their frequencies, which is left out, and can change the value by a third or more.", "A separate calculation of its harmonic spectrum, by frozen waves, found no imaginary mode at its own wavevectors."]}, "run_times": {"this_property": ["Drawing of randomly displaced supercells: 1 s on 4 vCPUs (AMD EPYC).", "r²SCAN+rVV10 single point, 56 runs: from 8 s (36 atoms, 12 k-points) to 19 s (27 atoms, 32 k-points) on 16 vCPUs (AMD EPYC), summing to 12 min.", "r²SCAN+rVV10 single point, 4 runs (27 atoms, 9 k-points): 16 to 19 s each on 4 vCPUs (AMD EPYC), summing to 70 s.", "r²SCAN DFPT permittivity and Born charges with their ground state (9 atoms, 5×5×5 k-mesh, further k-points of its own for the field's response): 10 s on 16 vCPUs (AMD EPYC).", "phono3py and FourPhonon, phonon Boltzmann transport with three-phonon scattering and randomly sampled four-phonon processes, after a fit of force constants to given forces (9 atoms, 1,331 three-phonon q-points): 81 s on 16 vCPUs (Intel Xeon).", "Together these used 3.7 vCPU-hours."]}}